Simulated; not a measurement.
{"formula": "Sc4SeS5", "space_group": "C2/m", "property": "doping limits", "method": {"name": "r²SCAN supercells of the charged native defects, at one k-point, corrected for their size, and set against HSE06's band edges", "program": "VASP 6.6.1, with our DFT code for the band edges and the permittivity, and pydefect 0.10.1 for the correction", "known_error": "Where two crystals' limits differed by 0.75 eV or more, the one with the lower value had reached the higher measured carrier density in 26 of 26 p-type pairs, mostly against three oxides, and 36 of 47 n-type ones, and in wide gaps the limits can be too hopeful by 0.7 eV or more."}, "notes": ["A limit is the Fermi level at which the first of these native defects costs nothing, and says nothing of whether a dopant dissolves or is shallow."], "caution": "Some of these results are doubtful; see the notes after them.", "values": {"host_band_gap_eV": 0.99, "p_type_limit_above_valence_band_eV": 0.99, "n_type_limit_below_conduction_band_eV": -1.09, "growth_for_these_limits": "the best for each doping"}, "structure": {"cell": {"a": 16.132, "b": 3.732, "c": 7.65, "beta": 105.49}, "sites": [["Sc", "4i", 0.1809, 0, 0.1175], ["Sc", "4i", 0.495, 0, 0.7297], ["Se", "2a", 0, 0, 0], ["S", "2c", 0, 0, 0.5], ["S", "4i", 0.3386, 0, 0.1343], ["S", "4i", 0.3379, 0, 0.674]], "relaxed_in": "r²SCAN", "starting_structure": "a calculated one from the Alexandria database"}, "ground_state": {"method": "r²SCAN", "program": "our DFT code", "energy_above_hull_meV_per_atom": 95, "magnetic_order": "none"}, "notes_on_the_results": {"notes": ["The limits are from vacancies of Sc, Se and S; interstitial Sc, Se and S; the antisites S on Sc, Se on Sc, Sc on S and Sc on Se. Net charges are in brackets, with any spin. With its electrons paired, each is taken at its usual charges, or, if it has none, at growing charges of both signs, up to one that is too great for it, and beyond 4 only as far as its ions' full charges lead. Unpaired electrons are tried where one of those states has a level for them. A listed state needn't be the defect's stable one anywhere in the gap, and at a high charge may include carriers that the host traps beside it. The supercell has 50 atoms, and its images lie 9.8 Å apart. There, at one mean-value k-point, away from Γ, VASP relaxed 101 defect structures with PBEsol, and then, with r²SCAN, each defect's best at each charge that it held. A relaxation stops, often at its first step in the second functional, once it is predicted to gain under 4 meV more in the first or 8 meV in the second, and that gain is counted. One that runs out of steps may have up to 50 meV left. The size correction (after Kumagai and Oba) uses a static permittivity of 14 to 21 by axis, from our DFT code's perturbation theory with r²SCAN. That functional gives this crystal a direct gap of only 0.44 eV, so the permittivity is a rough one, from a coarse k-mesh that avoids the points of high symmetry.", "Aligned by the mean electrostatic potential, HSE06's valence-band top lies 0.28 eV below r²SCAN's, and its conduction-band bottom 0.27 eV above r²SCAN's, whose gap is 0.45 eV with the supercell's settings. The chemical potentials are bounded by the crystal's competing phases, calculated in our DFT code with r²SCAN at 0 K. Any lower form of its own formula is ignored. These energies put the crystal 95 meV per atom above its competing phases of other formulas, so it is taken as level with them, which narrows the chemical potentials' range or fixes them. No growth is in equilibrium with so unstable a crystal. Its own atoms' chemical potentials are on average 0.10 eV higher than those that are used, and one element's may be many times that, which could shift a limit either way.", "p-type limit: 0.99 eV, counted from the valence-band top into the gap. With the Fermi level there, interstitial Sc (3+) costs nothing. This is with chemical potentials, counted from the elements at 0 K, of −4.92 eV for Sc, 0.00 eV for Se and −0.38 eV for S, in equilibrium with elemental Se, solid Sc₂S₃ from the Materials Project and solid Sc₂Se₃ from the Materials Project.", "In that growth, with the Fermi level at the valence-band top, the formation energies, in the order in which the donors would pin it, are −2.96 eV for interstitial Sc (3+), −0.95 eV for Sc on S (5+), −0.36 eV for the S vacancy (2+), −0.89 eV for Sc on Se (5+), 0.83 eV for Sc on S (4+, spin 1/2), 1.50 eV for Sc on S (3+), 0.71 eV for Se on Sc (+), 1.68 eV for the Se vacancy (2+) and 1.54 eV for S on Sc (+). For a lower form of Sc on S (5+) there is only a rough estimate from PBEsol, by which it would pin the Fermi level later. Interstitial Sc (3+) has 6 S at 2.51 to 2.74 Å.", "n-type limit: −1.09 eV, counted from the conduction-band bottom into the gap, and so inside the band. Only with the Fermi level there would the Sc vacancy (3−) cost nothing. This is with chemical potentials, counted from the elements at 0 K, of −2.62 eV for Sc, −1.54 eV for Se and −1.92 eV for S, in equilibrium with solid Sc₂S₃ from the Materials Project, solid Sc₂Se₃ from the Materials Project and solid Sc₃S₄ (structure by analogy). The limit depends on how stable solid Sc₃S₄ really is, for which only a predicted structure was used.", "In that growth, with the Fermi level at the conduction-band bottom, the formation energies, in the order in which the acceptors would pin it, are 3.26 eV for the Sc vacancy (3−), 5.15 eV for Se on Sc (3−), 3.45 eV for the Sc vacancy (2−, spin 1/2), 5.24 eV for S on Sc (3−), 5.14 eV for Se on Sc (2−, spin 1/2), 5.24 eV for S on Sc (2−, spin 1/2), 5.18 eV for Se on Sc (−) and 5.54 eV for S on Sc (−). Around the Sc vacancy (3−), its 4 nearest S (at first 2.46 to 2.61 Å away) move about 0.15 Å outwards, and its 2 nearest Se (at first 2.77 Å away) move by under 0.05 Å on average.", "S on Sc (3+), S on Sc (2+), Se on Sc (3+) and Se on Sc (2+) are left out, since each doesn't hold that charge here, and takes electrons from the valence band or from distant atoms. Sc on S (+), Sc on Se (+), Sc on Se (3+), the S vacancy (2−), the S vacancy (−), the Se vacancy (2−), the Se vacancy (−), interstitial S (2−), interstitial S (−), interstitial Se (2−), interstitial Se (−), S on Sc (5−), S on Sc (4−), Se on Sc (5−), Se on Sc (4−), Sc on S (−) and Sc on Se (−) are left out, since each doesn't hold that charge here, and gives electrons to the conduction band or to distant atoms. Whether a defect holds a charge was tested only in PBEsol or r²SCAN, so a state that is left out might be held with the Fermi level between r²SCAN's band edge and HSE06's. The n-type limit lies beyond r²SCAN's own band edge, so such a state could pin the Fermi level sooner. Far inside a band, a charge state that wasn't calculated can form first. So may one that the defect doesn't hold at the band's edge. Such a limit can therefore be too hopeful, by up to about 1 eV.", "The remaining notes are on the crystal's structure and ground state.", "In r²SCAN, a gap as narrow as this crystal's is often half the real one, or less."]}, "run_times": {"this_property": ["Our DFT code, r²SCAN single point (10 atoms, 36 k-points): 7 s on 4 vCPUs (AMD EPYC).", "Our DFT code, HSE06 single point with band energies (10 atoms, 80 k-points, bands at 2 k-points): 2.3 min on 16 vCPUs (AMD EPYC).", "Our DFT code, r²SCAN single point with band energies (10 atoms, 96 k-points, bands at 4 k-points): 12 s on 4 vCPUs (AMD EPYC).", "Our DFT code, r²SCAN DFPT permittivity and Born charges with their ground state (10 atoms, 36 k-points): 82 s on 16 vCPUs (AMD EPYC).", "Our DFT code, r²SCAN DFPT Γ-point phonons with their ground state (10 atoms, 36 k-points): 5.0 min on 16 vCPUs (AMD EPYC).", "pydefect, finite-size charge corrections, 118 runs: 2 to 4 s each on 4 vCPUs, summing to 4.6 min.", "Its runs, timed or not, include those on the perfect crystal, and any on an element, but not those behind its hull of competing phases."]}}